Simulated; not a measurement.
{"fragment": "cyclo[CH(SiCl3)CHCHCHCH]", "formula": "SiC5H5Cl3", "face": "δ-Ni₂Si(100)", "about": "Part of a network of reactions for the thermal atomic layer deposition of Ni2Si on itself. The slab was cut from the crystal at rev-vdW-DF2's lattice (a = 5.016, b = 3.715, c = 7.040 Å), and is 6.9 Å thick, with its lowest 44% of atoms held and Ni outermost. In rev-vdW-DF2 it had the lowest surface energy, by only 1 to 3%, of 57 endings of 9 low-index faces that aren't polar, each in its smallest cell, at chemical potentials midway between those of the film's equilibria with its two neighbouring solids. In rev-vdW-DF2's tests of this slab with Cl, CO and an adatom, a finer k-mesh than the energies' moved an energy of adsorption by up to 0.007 eV (0.5%), a wider cell (where the site was the same) by 0.009 eV (0.7%), and more held layers by 0.07 eV (5.0%), where the percentages are of those energies' mean size. The film is taken to be this form of the crystal, though it may grow in another, or be amorphous.", "method": "Plane-wave PAW DFT. rev-vdW-DF2 made the structures and vibrations, from starts that learned potentials proposed, and r²SCAN+rVV10, optB88-vdW and RPBE are single points on those structures. optB88-vdW is close kin to rev-vdW-DF2, so their agreement shows little, and RPBE has no dispersion, so it binds large fragments too weakly. A star marks what is adsorbed. Each fragment is alone in its cell on a clean face, where a film that grows is crowded and rough. Energies are electronic, with no zero-point energy unless they say so. The slab is Ni48Si24, with its lowest 32 atoms held, in a cell of 1.05 nm² by 25 Å, with a dipole correction. Its k-mesh is 2×2 shifted for structures and 3×3 for energies, which are extrapolated from a Gaussian smearing of 0.2 eV. Each energy had a search for lower electronic states. rev-vdW-DF2's also tested for a magnet, and the other methods have spin only where it found one. Free molecules and solids were relaxed in rev-vdW-DF2 too, in cells and meshes of their own, and each method has one cutoff for them and the slab. Atoms count as bonded within 1.22 times the sum of their covalent radii plus 0.1 Å, and hollows of different stacking aren't told apart. Wavenumbers are with the slab held still, so by the reduced mass the stretch of a bond to one of its atoms is too low, by up to about half where that atom is much the lighter.", "search": "The learned potential PET-MAD relaxed 112 starts, which were made by bringing the free molecule down onto the face, so a form that lies behind a barrier isn't among them. It then tried 96 changes to the lowest. Another learned potential relaxed 144 more starts. DFT relaxed 5 of the proposed structures.", "known_errors": ["Against 9 binding energies of H, O and small molecules on Ru, Rh and Ir, derived from measurements, the mean absolute error was 0.33 eV (29% of the mean size) in rev-vdW-DF2, 0.49 (43%) in r²SCAN+rVV10, 0.33 (29%) in optB88-vdW and 0.29 (25%) in RPBE. In rev-vdW-DF2, all of them were too strong. RPBE's error is mostly that of NH₃ and two alkanes, which it binds too weakly or not at all. In rev-vdW-DF2, 7 differences between them of over 0.2 eV (0.61 on average) were 25% off, and 100% had the right sign. So rev-vdW-DF2 missed our pass mark (0.2 eV and 25%, with differences under 50% off and 85% right in sign). Trends between faces are barely tested. No measured case had a halogen, a precursor or a large ligand, or was on Mo or a compound.", "A random 75 early fragments were searched again, about three times as hard and from another seed. In rev-vdW-DF2 that found a state over 0.1 eV lower (3% of a mean formation energy) in 6 of them, by at most 0.8 eV. The larger ones among them had had about 50 to 65 starts on PET-MAD, where later ones have 112."], "adsorption_energy_eV": {"reaction": "cyclo[CH(SiCl3)CHCHCHCH](g) → cyclo[CH(SiCl3)CHCHCHCH]*", "rev-vdW-DF2": -2.21, "r²SCAN+rVV10": -2.46, "optB88-vdW": -2.18, "RPBE": -0.82, "range": "1.64 eV, 86% of their mean size (0.28 eV without RPBE)", "signs": "agree"}, "formation_energy_eV": {"reaction": "3 HCl(g) + SiH4(g) + 5 CH4(g) → cyclo[CH(SiCl3)CHCHCHCH]* + 11 H2(g)", "rev-vdW-DF2": 1.23, "r²SCAN+rVV10": 1.62, "optB88-vdW": 1.13, "RPBE": 3.69, "range": "2.56 eV, 134% of their mean size (0.49 eV without RPBE)", "signs": "agree"}, "desorption": {"about": "Whole, by detailed balance with an ideal gas, assuming that every collision sticks with no barrier, on 15 sites a nm². It may react sooner. The adsorbate's atoms vibrate harmonically on a rigid slab, with imaginary modes and those under 50 cm⁻¹ raised to that, which understates the entropy of what is loosely bound.", "°C": [200, 300, 400], "rev-vdW-DF2_zero_point_change_on_adsorbing_eV": 0.01, "free_energy_of_adsorption_at_10_Pa_eV": {"rev-vdW-DF2": [-0.73, -0.43, -0.13], "r²SCAN+rVV10": [-0.98, -0.68, -0.38], "optB88-vdW": [-0.7, -0.4, -0.11], "RPBE": [0.66, 0.96, 1.26]}, "log10_rate_constant_per_s": {"rev-vdW-DF2": [-4.0, 0.0, 2.7], "r²SCAN+rVV10": [-6.7, -2.2, 0.8], "optB88-vdW": [-3.8, 0.2, 2.9], "RPBE": [10.8, 12.2, 13.1], "range": [17.5, 14.4, 12.3], "range_without_RPBE": [2.9, 2.4, 2.1]}}, "in_rev-vdW-DF2": {"bonded": "C to 1 Ni (×4)", "bonds_to_the_slab_Å": {"C7–Ni(s)": [2.08], "C9–Ni(s)": [2.12], "C11–Ni(s)": [2.12], "C13–Ni(s)": [2.08]}, "own_bonds_Å": {"Cl1–Si2": 2.05, "Si2–Cl3": 2.05, "Si2–Cl4": 2.05, "Si2–C5": 1.88, "C5–C7": 1.52, "C7–C9": 1.41, "C9–C11": 1.48, "C5–C13": 1.52, "C11–C13": 1.41}, "bader_charge_e": -0.23, "bader_charges_e": {"Cl1": -0.73, "Si2": 2.8, "Cl3": -0.73, "Cl4": -0.73, "C5": -0.65, "C7": -0.13, "C9": -0.1, "C11": -0.1, "C13": -0.13}, "work_function_eV": {"clean": 4.95, "with_it": 4.78}, "d_band_centre_of_the_bonded_atoms_when_clean_eV": -1.33, "largest_move_of_a_slab_atom_Å": 0.3, "wavenumbers_cm-1": "16 23 28 68 85 86 138 145 163 199 241 242 280 385 400 520 557 567 584 715 737 747 753 786 849 881 933 964 970 1055 1061 1112 1165 1234 1308 1342 1397 2865 3071 3074 3095 3106", "poses_and_their_eV_above_it_on_the_structures_mesh": [["C to 1 Ni (×4)", 0.0], ["C to 1 Ni (×4)", 0.11], ["Cl to 1 Ni; C to 1 Ni (×4)", 0.46]], "structure_Å": "Cl1 0.00 0.00 3.81; Si2 2.03 -0.28 3.71; Cl3 2.93 0.66 5.29; Cl4 2.42 -2.30 3.81; C5 2.64 0.36 2.06; H6 2.05 -0.26 1.35; C7 2.40 1.86 1.94; H8 1.49 2.32 2.32; C9 3.66 2.51 1.92; H10 3.83 3.53 2.27; C11 4.73 1.49 1.92; H12 5.74 1.72 2.27; C13 4.15 0.20 1.94; H14 4.66 -0.68 2.32; Ni(s) 2.62 2.80 0.09; Ni(s) 5.08 0.47 0.09"}, "run_times": ["a search for a fragment's poses with the learned potential PET-MAD (86 atoms): 861 s on 16 vCPUs (AMD EPYC).", "relaxations with a learned potential, and not DFT (86 atoms): 33 s on one shared H100.", "rev-vdW-DF2 relaxation of a slab, 6 runs (72 to 86 atoms): 23 to 134 s each on 16 vCPUs (AMD EPYC, Intel Xeon).", "rev-vdW-DF2 single point on a slab, with a search for lower electronic states, 3 runs (72 to 86 atoms): 17 to 369 s each on 16 vCPUs (AMD EPYC).", "r²SCAN+rVV10 single point on a slab, with a search for lower electronic states, 2 runs (72 to 86 atoms): 100 to 129 s each on 16 vCPUs (AMD EPYC).", "optB88-vdW single point on a slab, with a search for lower electronic states, 2 runs (72 to 86 atoms): 37 to 60 s each on 16 vCPUs (AMD EPYC).", "RPBE single point on a slab, with a search for lower electronic states, 2 runs (72 to 86 atoms): 30 to 71 s each on 16 vCPUs (AMD EPYC).", "rev-vdW-DF2 force constants of an adsorbate by finite differences in the DFT code, 3 runs (86 atoms): 382 to 557 s each on 16 vCPUs (AMD EPYC)."]}